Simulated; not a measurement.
{"material": "amorphous Fe₆₂B₂₆Si₁₂", "nominal_atomic_percent": {"B": 26.0, "Fe": 62.0, "Si": 12.0}, "how_its_cells_were_made": "The learned potential PET-OMat-S 1.0 cooled 4 melts of about 100 atoms (starting temperature 2300 to 2600 K) at 63 to 72 K/ps, with its pressure corrected to DFT's, to 45% of their starting temperature, and then to 300 K in a few ps. VASP, in r²SCAN at one k-point, with collinear spin from a ferromagnetic start, then relaxed each glass's atoms and volume at 0 K. So fast a quench leaves more disorder than a real glass has, and the composition may really crystallise or unmix.", "cell": "Number 1 of 4. One cell's values scatter about the glass's.", "atoms_in_the_cell": {"B": 26, "Fe": 62, "Si": 12}, "structure": {"method": "A learned potential's quench, relaxed in r²SCAN by VASP.", "cubic_cell_side_angstrom": 10.039, "positions_angstrom": {"B": [[8.66, 9.09, 5.12], [5.68, 4.4, 7.11], [6.47, 0.8, 0.32], [9.85, 1.91, 9.41], [0.85, 9.21, 0.05], [3.73, 7.04, 10.0], [5.15, 4.48, 0.04], [8.15, 1.32, 9.89], [5.68, 1.79, 1.62], [8.13, 8.82, 8.38], [4.78, 5.86, 1.09], [8.11, 9.33, 2.42], [2.03, 3.36, 5.94], [1.08, 5.57, 9.6], [0.62, 8.79, 7.3], [2.32, 6.54, 8.92], [1.79, 1.19, 3.2], [4.61, 8.12, 8.95], [9.96, 6.55, 2.29], [4.15, 5.14, 7.16], [4.87, 9.86, 3.77], [7.41, 6.03, 4.62], [0.86, 4.68, 6.28], [5.6, 9.45, 9.67], [5.92, 0.08, 6.57], [7.15, 3.59, 7.0]], "Fe": [[0.68, 2.49, 7.49], [5.41, 5.97, 8.65], [2.37, 9.6, 6.56], [1.91, 1.06, 9.39], [0.94, 3.53, 9.71], [8.81, 3.28, 0.87], [0.03, 7.59, 9.04], [9.31, 5.72, 0.46], [8.57, 2.29, 3.98], [9.72, 0.02, 8.58], [1.71, 7.19, 0.95], [7.7, 9.16, 0.29], [5.58, 2.18, 7.46], [8.71, 7.61, 3.75], [2.82, 2.93, 3.77], [4.65, 3.62, 1.76], [5.99, 6.09, 3.01], [4.34, 1.03, 5.48], [9.75, 0.69, 1.0], [4.39, 1.31, 9.95], [2.23, 4.66, 7.84], [5.27, 6.1, 5.6], [8.72, 5.01, 3.14], [4.33, 9.91, 7.94], [1.23, 6.16, 3.86], [9.82, 0.11, 3.5], [3.74, 9.1, 0.57], [5.83, 9.66, 1.97], [4.15, 3.44, 6.04], [3.97, 8.11, 2.79], [6.47, 2.81, 10.02], [3.69, 7.18, 7.3], [7.38, 5.72, 6.87], [7.03, 9.96, 4.24], [1.3, 6.84, 6.86], [2.26, 8.6, 8.75], [4.86, 8.71, 5.48], [9.69, 8.38, 1.47], [1.07, 4.77, 1.8], [6.93, 0.45, 8.32], [7.71, 1.28, 1.98], [0.58, 8.53, 5.25], [4.12, 3.5, 8.76], [9.05, 3.48, 6.05], [1.92, 9.94, 1.64], [9.32, 0.58, 6.23], [0.65, 3.92, 4.33], [2.82, 5.23, 5.4], [8.86, 7.83, 6.88], [9.35, 5.91, 5.43], [1.18, 1.55, 5.15], [6.8, 5.21, 0.87], [3.05, 5.12, 0.25], [3.86, 1.09, 2.46], [0.43, 2.45, 2.45], [9.71, 5.28, 7.93], [5.7, 2.04, 3.78], [2.74, 9.78, 4.18], [8.34, 2.38, 8.13], [5.78, 7.55, 0.53], [6.27, 8.16, 7.69], [6.9, 4.07, 4.92]], "Si": [[6.98, 7.84, 5.44], [3.0, 1.86, 7.36], [7.75, 6.86, 9.09], [1.28, 8.28, 3.08], [2.85, 7.57, 5.08], [7.77, 4.46, 8.95], [2.57, 2.75, 1.13], [7.21, 1.7, 5.89], [4.76, 4.3, 4.01], [6.97, 3.51, 2.46], [3.23, 5.61, 2.62], [7.75, 7.17, 1.7]]}}, "density": {"method": "The volume that VASP's r²SCAN gave after the learned potential's quench.", "known_error": "Against 31 measured amorphous metals it was 3% high on average, and its root-mean-square error in a change was 9%.", "g_per_cm3": 6.7}}